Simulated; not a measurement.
{"formula": "CaLaCu2", "space_group": "Amm2", "property": "electric field gradients and quadrupole couplings", "method": {"name": "r²SCAN", "program": "dft", "known_error": "In our tests on 74 crystals, 83 quadrupole couplings of various elements lay typically 10% from the measured ones, and within 25% four times in five, though small ones can be far off."}, "notes": ["The gradients are for atoms at rest. Vzz is the tensor's principal value of largest size. A coupling is the size of eQVzz/h, for the isotope's tabulated quadrupole moment Q (Stone, IAEA, INDC(NDS)-0833, 2021). A site's number counts its element's sites in the structure's order."], "caution": "Some of these results are doubtful; see the notes after them.", "values": {"sites": {"Ca": {"Vzz_1e21_V_per_m2": -0.81, "asymmetry": 0.54, "isotope": "43Ca", "quadrupole_coupling_size_MHz": 0.803, "highest_NQR_line_MHz": 0.167}, "La": {"Vzz_1e21_V_per_m2": 4.16, "asymmetry": 0.67, "isotope": "139La", "quadrupole_coupling_size_MHz": 20.7, "highest_NQR_line_MHz": 4.23}, "Cu1": {"Vzz_1e21_V_per_m2": 4.55, "asymmetry": 0.59, "Vzz_axis": "along b", "isotope": "63Cu", "quadrupole_coupling_size_MHz": 24.2, "highest_NQR_line_MHz": 12.8}, "Cu2": {"Vzz_1e21_V_per_m2": -4.15, "asymmetry": 0.09, "Vzz_axis": "along a", "isotope": "63Cu", "quadrupole_coupling_size_MHz": 22.1, "highest_NQR_line_MHz": 11.0}}}, "structure": {"cell": {"a": 4.44, "b": 4.057, "c": 10.809}, "sites": [["Ca", "2a", 0, 0, 0], ["La", "2b", 0.5, 0, 0.2782], ["Cu", "2a", 0, 0, 0.702], ["Cu", "2b", 0.5, 0, 0.5771]], "relaxed_in": "r²SCAN", "starting_structure": "a calculated one from the Open Quantum Materials Database"}, "ground_state": {"method": "r²SCAN", "program": "dft", "energy_above_hull_meV_per_atom": 33, "magnetic_order": "none"}, "notes_on_the_results": {"notes": ["By Löwdin's projections, Cu1's d orbitals hold 9.73 electrons, and dxy + dx²−y² − (dxz + dyz)/2 − dz² is 0.00, with z along the axis of Vzz; Cu2's d orbitals hold 9.73 electrons, and dxy + dx²−y² − (dxz + dyz)/2 − dz² is −0.02, with z along the axis of Vzz. These counts move charge from anions to cations, so they compare only between sites with like neighbours, and to about 0.03 electron. A positive imbalance makes Vzz more positive, but uneven p orbitals, which aren't counted, often outweigh it.", "At Ca and La, a coarser mesh of k-points may change the gradient by up to a quarter, or by 0.04 × 10²¹ V/m² where it is small.", "The remaining notes are on the crystal's structure and ground state.", "Another structure of this formula, one built by analogy with a form of LaEuCu₂, in space group P2_1/m, lies 28 meV per atom below the crystal."]}, "run_times": {"this_property": ["r²SCAN single point with electric field gradients, 2 runs (4 atoms): 19 s (4,200 k-points) and 59 s (10,584 k-points) on 16 vCPUs (AMD EPYC).", "r²SCAN single point (4 atoms, 2,112 k-points): 56 s on 4 vCPUs (AMD EPYC).", "Together these used 25 vCPU-minutes."]}}